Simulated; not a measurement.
{"formula": "NiCr2O4", "space_group": "Ima2", "property": "band gap and magnetic moments under pressure", "method": {"name": "r²SCAN+U (U = 2.4 eV on Ni and 1 eV on Cr), from cells of slightly less and more volume with the shape and atoms relaxed, at 0 K", "program": "dft", "known_error": "In our tests of r²SCAN on nine mostly stiff crystals without moments, the gap's dE/d ln V was on average 1.0 eV from the measured one and its dE/dP 7 meV per GPa, though a soft crystal's error per GPa can be many times that, and those tests say nothing of a magnet's slopes."}, "notes": ["The remaining notes are on the crystal's structure and ground state.", "In our tests on oxides, the gap in r²SCAN with a U missed measured ones by 0.5 eV on average, and was about as often too wide as too narrow.", "r²SCAN+U can choose the wrong magnetic order, or give one to a crystal that really has none."], "caution": "Some of these results are doubtful; see the notes after them.", "structure": {"cell": {"a": 6.063, "b": 8.172, "c": 5.83}, "sites": [["Ni", "4b", 0.25, 0.1336, 0], ["Cr", "4a", 0, 0, 0.4994], ["Cr", "4b", 0.25, 0.7484, 0.2444], ["O", "4b", 0.25, 0.5045, 0.224], ["O", "4b", 0.25, 0.5085, 0.7734], ["O", "8c", 0.0291, 0.7428, 0.9958]], "relaxed_in": "r²SCAN+U (U = 2.4 eV on Ni and 1 eV on Cr)", "starting_structure": "a measured one from the Crystallography Open Database"}, "values": {"gap_slope_with_pressure_meV_per_GPa": -4.2, "gap_slope_with_log_volume_eV": 0.79, "least_direct_gap_slope_with_log_volume_eV": 0.67, "log_moment_slope_with_log_volume": 0.22, "hydrostatic_bulk_modulus_GPa": 189}, "measured": ["Measured on NiCr2O4 (I41/amd): bulk modulus 183 GPa (powder, 300 K, synchrotron XRD in helium-loaded diamond-anvil cell)."], "ground_state": {"method": "r²SCAN+U", "program": "dft", "energy_above_hull_meV_per_atom": 22, "band_gap_eV": 2.33, "magnetic_order": "antiferromagnetic", "kind_of_order_is_decided_in_this_method": false}, "notes_on_the_results": {"notes": ["With 2% less and more volume (steps of 0.02 in ln V), and the shape and atoms relaxed, in the same magnetic order, the pressure changes by +3.92 and −3.66 GPa, which is a bulk modulus of 189 GPa. Each 1% of volume changes a by 0.17%, b by 0.51% and c by 0.32%.", "The r²SCAN+U gap changes by −18 meV when squeezed and by +14 meV when stretched, so dE/d ln V is 0.79 eV and dE/dP is −4.2 meV per GPa.", "The least direct gap changes by −15 meV when squeezed and by +11 meV when stretched, so its dE/d ln V is 0.67 eV and its dE/dP is −3.5 meV per GPa.", "The integral of the spin density's size, which is 1.13 μB per atom, changes by −0.45% when squeezed and by +0.44% when stretched, so d ln m/d ln V is 0.22.", "A slope of under 1 eV in the volume is within the method's error, so even its sign is unsure.", "The remaining notes are on the crystal's structure and ground state.", "The crystal's structure is within 0.1 Å of space group Imma.", "The crystal's relaxation began in space group Fd-3m with 14 atoms in the primitive cell, and didn't keep that symmetry.", "The magnetic order is undecided, since the lowest states are too close to rank with confidence.", "In rougher runs, whose k-points may differ, another magnetic order has nearly the lowest one's energy, and a gap in r²SCAN+U that is about 0.5 eV narrower."]}, "run_times": {"this_property": ["r²SCAN+U relaxation in a fixed cell, 8 runs (28 atoms, 144 k-points, spin-polarised): from 34 s (1 step) to 93 s (5 steps) on 16 vCPUs (AMD EPYC), summing to 8.9 min.", "r²SCAN+U single point with band energies, 3 runs (28 atoms, 144 k-points, bands at 48 k-points, spin-polarised): 45 to 64 s each on 16 vCPUs (AMD EPYC), summing to 2.6 min.", "Together these used 3.1 vCPU-hours."]}}